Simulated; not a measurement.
{"formula": "K2NaYI6", "space_group": "R3", "property": "electric field gradients and quadrupole couplings", "method": {"name": "r²SCAN+rVV10", "program": "dft", "known_error": "In our tests on 74 crystals, 83 quadrupole couplings of various elements lay typically 10% from the measured ones, and within 25% four times in five, though small ones can be far off."}, "notes": ["The gradients are for atoms at rest. Vzz is the tensor's principal value of largest size. A coupling is the size of eQVzz/h, for the isotope's tabulated quadrupole moment Q (Stone, IAEA, INDC(NDS)-0833, 2021). A site's number counts its element's sites in the structure's order.", "Spin–orbit coupling is left out, which can move the gradients at and beside I. In our tests it moved some heavy elements' by next to nothing, and Bi's in Bi₂Se₃ by over half.", "The remaining notes are on the crystal's structure and ground state.", "The gap of a halide in r²SCAN+rVV10 is typically 25 to 35% too narrow, by our tests.", "With spin–orbit coupling a gap in r²SCAN+rVV10 is usually too narrow, so it needn't be nearer the real one than the gap without."], "values": {"sites": {"K1": {"Vzz_1e21_V_per_m2": 0.78, "asymmetry": 0.0, "isotope": "39K", "quadrupole_coupling_size_MHz": 1.13, "highest_NQR_line_MHz": 0.565}, "K2": {"Vzz_1e21_V_per_m2": 0.78, "asymmetry": 0.0, "isotope": "39K", "quadrupole_coupling_size_MHz": 1.14, "highest_NQR_line_MHz": 0.57}, "Na": {"Vzz_1e21_V_per_m2": 0.083, "asymmetry": 0.0, "isotope": "23Na", "quadrupole_coupling_size_MHz": 0.209, "highest_NQR_line_MHz": 0.105}, "Y": {"Vzz_1e21_V_per_m2": 0.199, "asymmetry": 0.0}, "I1": {"Vzz_1e21_V_per_m2": 15.4, "asymmetry": 0.22, "Vzz_axis": "towards a neighbouring Y", "isotope": "127I", "quadrupole_coupling_size_MHz": 257, "highest_NQR_line_MHz": 76.3}, "I2": {"Vzz_1e21_V_per_m2": 15.3, "asymmetry": 0.15, "Vzz_axis": "towards a neighbouring Y", "isotope": "127I", "quadrupole_coupling_size_MHz": 255, "highest_NQR_line_MHz": 76.0}}}, "structure": {"cell": {"a": 8.379, "c": 20.788}, "sites": [["K", "3a", 0, 0, 0], ["K", "3a", 0, 0, 0.4919], ["Na", "3a", 0, 0, 0.2116], ["Y", "3a", 0, 0, 0.7077], ["I", "9b", 0.0061, 0.4069, 0.4552], ["I", "9b", 0.073, 0.7225, 0.2885]], "relaxed_in": "r²SCAN+rVV10", "starting_structure": "a calculated one from the Alexandria database"}, "ground_state": {"method": "r²SCAN+rVV10", "program": "dft", "energy_above_hull_meV_per_atom": 26, "magnetic_order": "none"}, "notes_on_the_results": {"notes": ["By Löwdin's projections, I1's p orbital along the axis of Vzz holds 1.77 electrons, and the two across it 1.89 each on average; I2's p orbital along the axis of Vzz holds 1.77 electrons, and the two across it 1.89 each on average. These counts move charge from anions to cations, so they compare only between sites with like neighbours, and to about 0.03 electron. In our tests an imbalance of under 0.2 electron followed the gradient poorly."]}, "run_times": {"this_property": ["r²SCAN+rVV10 single point with electric field gradients (10 atoms, 98 k-points): 34 s on 4 vCPUs (Intel Xeon).", "r²SCAN+rVV10 single point (10 atoms, 98 k-points): 51 s on 4 vCPUs (Intel Xeon).", "Together these used 5.7 vCPU-minutes."]}}